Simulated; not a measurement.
{"formula": "Mg2(SO3)(SO4)", "space_group": "P-1", "property": "dielectric response", "method": {"name": "r²SCAN perturbation theory, at 0 K", "program": "dft", "known_error": "In our tests against measurements, in r²SCAN, electronic permittivities of main-group and closed-shell compounds were typically 4% too high (65 crystals), and static ones under 20 were 4% off (85, mostly measured at room temperature)."}, "notes": ["The indices and the reflectance, at normal incidence, hold well below the gap and above the vibrations, and the polarisability is by Clausius and Mossotti's relation. A single permittivity is a mean over directions, and the single index and the reflectance follow from the mean electronic permittivity. The principal indices are listed lowest first, and the birefringence is their spread.", "Tensors have x along a and y in the plane of a and b, and a Born tensor is that of the atom at its site's listed position, with a row for each direction of the field. An element's sites are numbered in the structure's order.", "The listed frequencies are harmonic, at Γ and transverse, with each degenerate set given once. Stability away from Γ wasn't calculated.", "The remaining notes are on the crystal's structure and ground state.", "The gap in r²SCAN is typically 20 to 30% too narrow, by our tests."], "caution": "Some of these results are doubtful; see the notes after them.", "structure": {"cell": {"a": 5.716, "b": 5.806, "c": 9.265, "alpha": 71.92, "beta": 75.38, "gamma": 85.49}, "sites": [["Mg", "2i", 0.0934, 0.225, 0.0274], ["Mg", "2i", 0.2569, 0.1414, 0.4999], ["S", "2i", 0.0055, 0.5496, 0.6894], ["S", "2i", 0.4729, 0.034, 0.8039], ["O", "2i", 0.036, 0.5242, 0.8509], ["O", "2i", 0.0678, 0.8051, 0.5897], ["O", "2i", 0.1693, 0.376, 0.6302], ["O", "2i", 0.2054, 0.9779, 0.902], ["O", "2i", 0.2446, 0.4818, 0.3096], ["O", "2i", 0.3783, 0.1673, 0.1156], ["O", "2i", 0.4742, 0.9777, 0.6498]], "relaxed_in": "r²SCAN", "starting_structure": "a calculated one from the Alexandria database"}, "values": {"static_permittivity": 5.57, "electronic_permittivity": 2.45, "ionic_permittivity": 3.11, "refractive_index": 1.57, "principal_refractive_indices": [1.514, 1.587, 1.597], "birefringence": 0.083, "reflectance_below_the_gap": 0.049, "electronic_polarisability_Å3_per_formula_unit": 11.0, "static_permittivity_tensor": [[4.87, -0.45, 0.11], [-0.45, 5.13, -0.13], [0.11, -0.13, 6.7]], "electronic_permittivity_tensor": [[2.48, -0.1, 0.05], [-0.1, 2.37, 0.05], [0.05, 0.05, 2.52]], "born_charges_e": [{"site": "Mg1", "mean": 2.21, "tensor": [[2.31, -0.06, 0.08], [-0.24, 2.07, 0.15], [0.03, 0.16, 2.26]]}, {"site": "Mg2", "mean": 2.25, "tensor": [[2.01, -0.28, 0.19], [-0.13, 2.31, 0.11], [0.16, 0, 2.42]]}, {"site": "S1", "mean": 3.48, "tensor": [[3.23, -0.17, 0.14], [-0.24, 3.7, 0.04], [0.25, 0.04, 3.51]]}, {"site": "S2", "mean": 2.5, "tensor": [[2.94, -0.54, 0.13], [-0.42, 1.62, 0.23], [0.16, 0.23, 2.94]]}, {"site": "O1", "mean": -1.58, "tensor": [[-1.09, 0.03, -0.52], [0.06, -1.3, -0.19], [-0.52, -0.2, -2.35]]}, {"site": "O2", "mean": -1.54, "tensor": [[-1.15, -0.23, 0.1], [-0.24, -2.02, 0.69], [0.01, 0.71, -1.46]]}, {"site": "O3", "mean": -1.43, "tensor": [[-1.13, 0.53, 0.06], [0.62, -2.0, -0.48], [0.09, -0.45, -1.16]]}, {"site": "O4", "mean": -1.64, "tensor": [[-2.41, -0.31, 0.85], [0.23, -0.97, -0.2], [0.91, 0.03, -1.53]]}, {"site": "O5", "mean": -1.22, "tensor": [[-1.7, -0.02, -0.07], [-0.06, -1.03, 0.05], [-0.1, 0.1, -0.93]]}, {"site": "O6", "mean": -1.41, "tensor": [[-1.83, 0.99, -0.71], [0.45, -1.17, 0.13], [-0.55, 0.36, -1.24]]}, {"site": "O7", "mean": -1.61, "tensor": [[-1.19, 0.06, -0.25], [-0.01, -1.19, -0.52], [-0.44, -0.98, -2.46]]}], "infrared_active_frequencies_cm-1": [20, 106, 130, 168, 183, 207, 224, 228, 232, 299, 323, 331, 351, 387, 414, 424, 481, 514, 562, 584, 613, 647, 675, 821, 887, 971, 1028, 1060, 1143, 1254], "permittivity_that_each_adds": [0.18, 0.02, 0.0, 0.05, 0.04, 0.07, 0.18, 0.23, 0.24, 0.37, 0.18, 0.34, 0.02, 0.23, 0.3, 0.01, 0.01, 0.0, 0.02, 0.02, 0.04, 0.01, 0.02, 0.15, 0.1, 0.05, 0.09, 0.04, 0.06, 0.05], "other_optical_frequencies_cm-1": [59, 102, 124, 142, 155, 173, 191, 193, 206, 228, 237, 250, 276, 296, 354, 372, 390, 405, 415, 481, 508, 560, 590, 628, 642, 675, 903, 946, 1008, 1042, 1117, 1177, 1224], "highest_polar_longitudinal_frequency_cm-1": 1300}, "ground_state": {"method": "r²SCAN", "program": "dft", "energy_above_hull_meV_per_atom": 104, "magnetic_order": "none"}, "notes_on_the_results": {"notes": ["Of the 3.11 that the ions add to the mean permittivity, 0.37 comes from the vibration at 299 cm⁻¹ (kinetic energy 67% Mg and 32% O), 0.34 from that at 331 cm⁻¹ (54% Mg and 40% O) and 0.30 from that at 414 cm⁻¹ (63% Mg, 25% O and 11% S). The lowest vibration that adds 0.1 or more is at 20 cm⁻¹ (81% O and 13% S), and adds 0.18. The polar vibrations' mean frequency, weighted by what each adds and taken over inverse squares, is 80 cm⁻¹.", "The lowest optical vibration's kinetic energy is 81% O and 13% S, and the highest one's 56% O and 44% S.", "The lowest vibration at Γ, at 20 cm⁻¹, is too near zero to tell whether the crystal would distort.", "The structure's symmetry forbids piezoelectricity."]}, "run_times": {"this_property": ["r²SCAN DFPT Γ-point phonons, permittivity and Born charges with their ground state (22 atoms, 40 k-points, further k-points of its own for the field's response): 27 s on 16 vCPUs (AMD EPYC)."]}}